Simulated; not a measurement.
{"formula": "MoP2O8", "space_group": "P2_12_12", "property": "band gap", "method": {"name": "HSE06, without phonons or spin–orbit coupling, but for the values that name the coupling", "program": "dft"}, "notes": ["HSE06's band edges were sought on its k-mesh, at points where the ground state's bands lie at or near their edges, and where its own levels pointed to a narrower gap. So a place that symmetry doesn't fix is usually taken from those bands, and is only rough.", "Coordinates of k are in the reciprocal axes of the conventional cell."], "structure": {"cell": {"a": 4.89, "b": 7.315, "c": 7.616}, "sites": [["Mo", "2a", 0, 0, 0.2112], ["P", "4c", 0.2434, 0.8875, 0.6406], ["O", "2a", 0, 0, 0.7256], ["O", "2b", 0, 0.5, 0.2941], ["O", "4c", 0.2144, 0.8886, 0.0766], ["O", "4c", 0.2214, 0.8792, 0.4466], ["O", "4c", 0.2515, 0.2079, 0.2644]], "relaxed_in": "r²SCAN+rVV10", "starting_structure": "a calculated one from the Alexandria database"}, "values": {"band_gap_eV": 5.21, "gap_type": "indirect", "valence_top_at": "Γ", "conduction_bottom_at": "near k = (0.47, 0, 0.44)", "least_direct_gap_eV": 5.27, "least_direct_gap_at": "near k = (0.43, 0, 0.5)", "band_gap_with_spin_orbit_eV": 5.18}, "ground_state": {"method": "r²SCAN+rVV10", "program": "dft", "energy_above_hull_meV_per_atom": 0, "band_gap_eV": 3.98, "magnetic_order": "none"}, "notes_on_the_results": {"notes": ["The gap with spin–orbit coupling is HSE06's, less the 0.03 eV that the coupling takes from the gap in r²SCAN on this structure."], "on_the_method": {"known_error": "In our tests on 35 oxides of early transition metals to which it gave over 4 eV, HSE06's gap was always wider than the measured one, mostly an edge of absorption, by 1.0 eV on average."}}, "run_times": {"this_property": ["HSE06 single point with band energies (22 atoms, 24 k-points, bands at 6 k-points): 39 s on 16 vCPUs (AMD EPYC).", "r²SCAN single point, 2 runs (22 atoms): 15 s (54 k-points) and 35 s (144 k-points) on 4 vCPUs (AMD EPYC).", "r²SCAN single point with band energies (22 atoms, 54 k-points, bands at 69 k-points): 20 s on 16 vCPUs (AMD EPYC).", "r²SCAN single point with band energies, 2 runs (22 atoms, 54 k-points): 24 s (bands at 8 k-points) and 26 s (bands at 12 k-points) on 4 vCPUs (AMD EPYC).", "r²SCAN+SOC single point with band energies (22 atoms, 54 k-points, with a search for the band edges over many further k-points): 1.7 min on 16 vCPUs (AMD EPYC).", "Together these used 49 vCPU-minutes.", "Of these, the runs added for a study of the band edges with spin–orbit coupling (methods run: r²SCAN, r²SCAN+SOC) used 39 vCPU-minutes.", "A calculation may also rest on runs that weren't added for it."]}}